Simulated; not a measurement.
{"material": "amorphous Si₆₉Al₃₁ oxynitride with 50% N", "nominal_atomic_percent": {"Al": 12.52, "N": 29.81, "O": 29.81, "Si": 27.87}, "how_its_cells_were_made": "The learned potential PET-MAD-S 1.6 cooled 6 melts of about 104 atoms (starting temperature 3800 to 4200 K) at 84 to 93 K/ps, with its pressure corrected to DFT's, to 45% of their starting temperature, and then to 300 K in a few ps. VASP, in r²SCAN+rVV10 without spin, then relaxed each glass's atoms and volume at 0 K. Springs kept the hot anions from pairing. So fast a quench leaves more disorder than a real glass has, and the composition may really crystallise or unmix.", "cell": "Number 6 of 6. One cell's values scatter about the glass's.", "atoms_in_the_cell": {"Al": 13, "N": 31, "O": 31, "Si": 29}, "structure": {"method": "A learned potential's quench, last relaxed in r²SCAN+rVV10 by our DFT code.", "cubic_cell_side_angstrom": 10.423, "positions_angstrom": {"Al": [[8.71, 4.97, 7.36], [5.29, 4.11, 7.81], [7.61, 3.32, 5.27], [3.49, 8.25, 6.06], [7.02, 0.8, 6.56], [0.55, 2.75, 3.2], [9.76, 7.68, 2.07], [5.66, 0.25, 4.23], [8.42, 2.07, 8.6], [1.91, 8.71, 9.06], [5.99, 0.34, 9.53], [4.87, 1.03, 1.93], [2.2, 5.99, 7.82]], "N": [[8.62, 6.25, 2.51], [8.9, 10.06, 3.89], [7.68, 7.25, 4.84], [3.07, 5.14, 0.56], [1.04, 6.95, 1.72], [8.58, 9.02, 1.43], [1.28, 0.25, 4.79], [4.36, 2.5, 6.79], [6.26, 9.07, 10.16], [2.24, 2.1, 0.42], [6.27, 1.82, 5.0], [5.58, 5.51, 1.76], [0.53, 1.02, 2.35], [0.74, 4.53, 0.19], [3.13, 6.22, 3.27], [3.77, 10.1, 5.98], [7.62, 6.69, 10.39], [9.17, 8.87, 6.48], [9.09, 4.91, 5.41], [1.67, 10.13, 10.4], [3.98, 0.48, 3.41], [3.11, 1.28, 8.38], [5.54, 2.73, 1.75], [4.34, 3.83, 4.01], [9.94, 2.07, 10.3], [5.24, 3.91, 9.69], [5.06, 6.58, 9.49], [7.09, 4.37, 3.77], [6.65, 9.51, 5.33], [7.76, 3.96, 0.74], [7.0, 1.8, 9.73]], "O": [[5.68, 0.36, 7.74], [7.04, 7.6, 7.83], [4.18, 7.82, 1.23], [0.65, 6.71, 4.51], [7.86, 2.46, 6.86], [1.66, 6.86, 9.42], [8.35, 0.36, 7.93], [1.43, 4.36, 4.48], [9.36, 6.45, 7.9], [5.47, 7.75, 3.48], [3.69, 8.96, 9.27], [9.79, 3.57, 2.32], [0.95, 5.32, 6.83], [0.49, 8.71, 3.13], [6.37, 0.01, 2.57], [7.0, 5.07, 8.12], [2.7, 8.49, 4.32], [2.01, 2.52, 6.13], [4.5, 0.64, 0.21], [1.41, 3.22, 8.45], [4.94, 7.3, 5.95], [6.01, 4.2, 6.12], [0.66, 9.39, 8.08], [8.27, 1.44, 1.89], [2.14, 3.56, 2.48], [10.4, 1.16, 7.02], [8.89, 8.66, 9.22], [9.31, 3.72, 8.49], [2.52, 7.6, 7.28], [10.17, 2.36, 4.72], [3.39, 4.57, 7.73]], "Si": [[5.09, 3.05, 5.36], [6.68, 6.45, 8.94], [7.81, 8.44, 0.03], [8.02, 10.34, 2.38], [7.64, 5.6, 1.28], [0.2, 3.45, 9.45], [4.79, 8.18, 10.15], [9.85, 10.12, 7.46], [2.95, 0.8, 9.99], [2.91, 10.22, 4.49], [0.39, 5.33, 5.35], [4.57, 6.85, 2.5], [8.66, 7.86, 7.79], [4.68, 5.25, 0.11], [0.18, 10.28, 3.53], [8.92, 2.77, 1.24], [6.35, 3.04, 0.22], [8.12, 5.73, 4.08], [0.77, 1.6, 5.71], [1.68, 7.36, 3.34], [8.28, 8.91, 5.05], [2.75, 2.88, 7.57], [4.18, 0.8, 7.18], [6.09, 7.85, 5.0], [2.18, 3.71, 0.82], [5.69, 4.03, 2.84], [1.55, 6.04, 0.42], [0.84, 1.03, 0.69], [2.85, 4.58, 3.64]]}}, "density": {"method": "The volume that VASP's r²SCAN+rVV10 gave after the learned potential's quench.", "known_error": "It was 4% from the measured density (root mean square) in 45 oxide glasses and dense films.", "g_per_cm3": 3.07}, "thermal_conductivity": {"method": "Calculated by the harmonic theory of Allen and Feldman, in r²SCAN+rVV10 without spin, by our plane-wave PAW DFT code. That relaxed the cell's atoms again at its volume, to 0.003 eV/Å, and found its force constants by perturbation theory, at 500 eV and Γ. They were interpolated to 4×4×4 wavevectors, with the long-ranged forces of the Born charges. A mode's diffusivity sums its couplings to the others by the heat flux, and we gave that sum's delta function a Gaussian's standard deviation of 1.6 meV, which is four spacings of the lower half of the modes. The modes have Bose–Einstein statistics, and the structure is frozen at every temperature. Anharmonicity, the long free paths of sound waves, any electrons' heat and a film's interfaces are left out.", "known_error": "It usually reads low, and it failed its check on films. For about 55 bulk oxide glasses at room temperature, it gave a median 0.8 of the measured value, and 0.65 to 1.1 for eight in ten. About a quarter of those were measured as diffusivities, which we multiplied by our own heat capacities. For 19 oxide and nitride films the median was 0.8 too, but that range was 0.5 to 1.6, and it predicted the changes between one laboratory's films no better than assuming none. In–Zn and In–Ga–Zn oxides read 0.45 to 0.75, and no oxide of Hf or Zr could be checked. Other temperatures are nearly unchecked, and the cold values can be much lower still, as Si₃N₄'s was at 100 K.", "cautions": ["Some of these results are doubtful; see the notes after them."], "at_300_k_w_per_m_k": 1.37, "along_x_y_and_z_at_300_k_w_per_m_k": [1.34, 1.36, 1.4], "by_temperature_w_per_m_k": {"100 K": 0.502, "150 K": 0.814, "200 K": 1.05, "250 K": 1.23, "300 K": 1.37, "400 K": 1.55, "500 K": 1.66, "600 K": 1.73}, "notes_on_the_results": {"cautions": ["In this cell, halving or doubling the Gaussian changes the value at 100 K by 13%."]}}, "dielectric_response": {"method": "Perturbation theory in r²SCAN+rVV10 by our DFT code, on a shifted 2×2×2 mesh, with the ions' part from the harmonic modes at Γ. One soft mode can dominate that part in a cell.", "known_error": "These weren't themselves checked against measurements. In 356 oxide cells both constants were a median 2% above those of a method in VASP, whose static constant erred by about 25% against measured oxides. That one was 1.6 to 1.8 times too high for five of nine films with much La or Zr, and only 0.4 to 0.6 of the four highest measured constants, those of Nb₂O₅, SrTa₂O₆, LaLuO₃ and a bismuth borate.", "electronic_dielectric_constant": 3.45, "static_dielectric_constant": 8.47, "mean_born_charges_e": {"Al": 2.94, "N": -2.31, "O": -1.95, "Si": 3.24}}, "run_times": ["r²SCAN+rVV10 relaxation, perturbation theory with a field and Allen–Feldman sums in our DFT code (104 atoms): 342 s on 16 vCPUs (AMD EPYC)."]}